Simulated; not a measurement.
{"step": "Al–O + H₂ → Al–H + H–O", "site": "one of the stack's own Al–O bonds", "place": "2.8 Å into the amorphous Al₂O₃ from interface 1, bixbyite In₂O₃(001) under amorphous Al₂O₃", "stack": "amorphous Al₂O₃ on bixbyite In₂O₃(001)", "series": ["the step X–Y + H₂ → X–H + H–Y (X and Y are the bond's own atoms), at the bonds of one interface in a stack of amorphous Al₂O₃ on bixbyite In₂O₃(001), at interface 1, bixbyite In₂O₃(001) under amorphous Al₂O₃"], "model": "The clean cell has 230 atoms and is 10.2 × 10.2 Å in the plane. It repeats 15 Å of bixbyite In₂O₃ and 12 Å of amorphous Al₂O₃, with no vacuum. The periodic stack has 15 Å of bixbyite In₂O₃(001), at its own lattice, and 12 Å of amorphous Al₂O₃, with two abrupt interfaces and no hydrogen. The glass was melted and quenched between the crystal's faces, with springs to keep the crystal whole, on the learned potential NEP89, and then annealed on the learned potential PET-MAD, while a restraint kept the layers from polarising along the normal. This one was chosen from 8 that r²SCAN relaxed, by their energies, gaps, built-in fields and odd coordinations. r²SCAN aged it by keeping whichever of 140 local disturbances lowered it, and relaxed its atoms and its period. It is one model of many possible local structures. The disorder of so small a cell leaves a built-in field of about 0.5 V/nm in the film, in HSE06, which shifts its levels with depth.", "method": "Plane-wave PAW DFT in our DFT code, with waves that fade out about a cutoff of 510 eV and end at 561, the one k-point (¼, ¼, ¼) and 0.01 eV of Gaussian smearing. A model of springs sketched routes for this step, with its possible partners and the sides from which they meet. A learned potential followed those, and proposed 3 routes. The meta-GGA r²SCAN took a single point at each one's top, and relaxed the ends of the lowest 2, with all atoms free in a fixed lattice. It ran a climbing-image nudged elastic band of five inner images on 2 of them, and the one with about the lowest top is given, with a preference for the named bonds and for low ends. The screened hybrid HSE06 then relaxed that route's ends and band again. The values in the double range-separated hybrid HISS are single points on HSE06's structures. The values in r²SCAN+rVV10 and the GGA RPBE are single points on r²SCAN's structures. The periodic images of each stage's fitted dipole are removed by this study's own model of layered dielectrics. Every functional's start, top and end were solved with a search for lower electronic states. This is one step at one site of one model, and another mechanism can be lower. The energies have no vibrations, tunnelling or temperature.", "known_errors": "Against 10 measured activation energies of H₂'s reaction with dangling bonds and of the H's loss, with zero-point terms, HSE06 was 0.35 eV off on average (16% of their size). That missed our marks, but beat predicting no change between like cases. The others' mean misses were: HISS 0.36 eV (17%), r²SCAN 0.39 eV (18%). At the Si and Ge of a channel, its barriers counted from H₂ in the gas were on average 0.33 eV too low (21%), and its energies to free an H atom 0.48 eV too high (18%). Some of the measured barriers count from H₂ dissolved in the oxide, which could move that first error by 0.1 eV (6%) either way. Those are all in Si, SiGe, SiC or SiO₂, and no other material's, passivant's or step's energy was checked. In 162 cases drawn at random, a wider search from another seed found a top over 0.1 eV lower in r²SCAN for 11, by up to 1.05 eV (65% of its barrier). In 124 cases, VASP's r²SCAN barrier on the same structures differed by 0.01 eV on average (0.9%).", "notes": ["In HSE06 and r²SCAN no part of the molecule ends on the bond's own Al164."], "conventions": "The reaction energy is the end's less the start's. Each is this route's own local minimum, with the reactants or the products side by side, and their lowest form can lie well under it. Atoms keep their numbers in the clean stack, but for added ones and the site's own H, which follow those, and z runs across the layers. Each near atom is given in one periodic image, so a bond may cross the cell's edge. An IAO charge is an atom's charge in our DFT code's intrinsic atomic orbitals.", "bonds_in_HSE06": {"broken": ["Al133–O165", "Al150–O196", "Al164–O171", "H231–H232"], "formed": ["Al128–H231", "Al150–O165", "Al155–O221", "O171–H232"]}, "barrier_eV": {"HSE06": 0.87, "HISS": 0.99, "r²SCAN": 0.84, "r²SCAN+rVV10": 0.83, "RPBE": 0.81}, "reverse_barrier_eV": {"HSE06": 0.71, "HISS": 0.84, "r²SCAN": 0.62, "r²SCAN+rVV10": 0.62, "RPBE": 0.5}, "reaction_energy_eV": {"HSE06": 0.16, "HISS": 0.15, "r²SCAN": 0.21, "r²SCAN+rVV10": 0.21, "RPBE": 0.32}, "eV over the neutral site alone and H₂ in the gas": {"start": {"HSE06": 1.15, "HISS": 1.06, "r²SCAN": 1.04, "r²SCAN+rVV10": 0.92, "RPBE": 1.54}, "top": {"HSE06": 2.02, "HISS": 2.04, "r²SCAN": 1.88, "r²SCAN+rVV10": 1.75, "RPBE": 2.36}, "end": {"HSE06": 1.31, "HISS": 1.21, "r²SCAN": 1.26, "r²SCAN+rVV10": 1.13, "RPBE": 1.86}}, "agreement_of_the_functionals": {"spread_of_the_barrier": "0.18 eV, or 21% of HSE06's barrier", "all_give_the_reaction_energy_one_sign": true}, "paths": {"HSE06": {"distance_along_it_angstrom": [0.0, 0.95, 1.44, 2.38, 3.5, 4.59, 5.83], "uncorrected_energy_eV": [0.0, 0.07, 0.09, 0.18, 0.91, 0.46, 0.23], "lengths_angstrom": {"Al128–H231": [2.4, 2.35, 2.26, 2.19, 2.0, 1.68, 1.67], "Al133–O165": [1.99, 1.99, 1.99, 2.1, 2.45, 2.64, 2.69], "Al150–O165": [2.36, 2.35, 2.35, 2.19, 1.96, 1.88, 1.87], "Al150–O196": [1.97, 1.98, 1.98, 2.03, 2.1, 2.39, 3.14], "Al155–O221": [2.71, 2.72, 2.72, 2.55, 2.37, 2.15, 2.11], "Al164–O171": [2.08, 2.13, 2.16, 2.14, 2.34, 2.51, 2.66], "Al164–H231": [2.75, 2.85, 2.95, 2.43, 2.03, 1.84, 2.14], "O171–H232": [2.3, 1.97, 1.86, 1.95, 1.2, 0.97, 0.98], "H231–H232": [0.74, 0.74, 0.74, 0.74, 1.04, 2.17, 2.96]}}, "r²SCAN": {"distance_along_it_angstrom": [0.0, 0.9, 1.33, 2.27, 3.29, 4.4, 5.63], "uncorrected_energy_eV": [0.0, 0.08, 0.01, 0.24, 0.89, 0.5, 0.29], "lengths_angstrom": {"Al128–H231": [2.41, 2.3, 2.49, 2.14, 1.92, 1.68, 1.66], "Al133–O165": [1.99, 2.0, 1.99, 2.22, 2.53, 2.66, 2.7], "Al150–O165": [2.35, 2.35, 2.35, 2.11, 1.94, 1.88, 1.87], "Al150–O196": [1.97, 1.97, 1.97, 2.04, 2.09, 2.38, 3.14], "Al155–O221": [2.72, 2.72, 2.72, 2.53, 2.32, 2.14, 2.09], "Al164–O171": [2.07, 2.13, 2.08, 2.14, 2.33, 2.5, 2.64], "Al164–H231": [2.74, 2.88, 2.73, 2.41, 2.08, 1.85, 2.16], "O171–H232": [2.31, 1.9, 2.2, 1.88, 1.19, 0.97, 0.98], "H231–H232": [0.74, 0.74, 0.74, 0.74, 1.06, 2.21, 2.97]}}}, "hydrogen's_vibrations_in_r²SCAN": {"moving_atoms_with_all_others_held": ["H231", "H232"], "harmonic_modes_per_cm": {"start": [377, 540, 619, 705, 915, 4421], "top": ["552i", 798, 1006, 1325, 1591, 1606], "end": [764, 780, 966, 1208, 1726, 3311], "H₂ in the gas": [4437]}, "zero_point_energy_to_add_eV": {"barrier": {"H": -0.078, "D": -0.055}, "top_over_H₂_in_the_gas": {"H": 0.12, "D": 0.08}, "reverse_barrier": {"H": -0.151, "D": -0.106}, "reaction_energy": {"H": 0.073, "D": 0.052}}}, "rates": {"about": "Estimates as (kT/h) exp(−barrier/kT), with any zero-point term above, and with no entropy or tunnelling. They are for atoms that already lie as at that end, so the supply of a reactant isn't in them. A barrier under 0.15 eV has none, nor has a path with no top between its ends, or an end that is held or that lies over a dip. The isotope ratio is from the harmonic partition functions of the modes above. An error of 0.1 eV is a factor of 18 at 125 °C, and of 6 at 400 °C.", "forward at 125 °C": {"log10_per_second": {"HSE06": 2.9, "HISS": 1.4, "r²SCAN": 3.3, "r²SCAN+rVV10": 3.4, "RPBE": 3.7}, "spread_in_decades": 2.3, "rate_over_that_with_D_for_every_moving_H": 2.9}, "forward at 400 °C": {"log10_per_second": {"HSE06": 7.2, "HISS": 6.3, "r²SCAN": 7.4, "r²SCAN+rVV10": 7.5, "RPBE": 7.7}, "spread_in_decades": 1.4, "rate_over_that_with_D_for_every_moving_H": 2.3}, "reverse at 125 °C": {"log10_per_second": {"HSE06": 5.8, "HISS": 4.2, "r²SCAN": 7.0, "r²SCAN+rVV10": 7.0, "RPBE": 8.5}, "spread_in_decades": 4.3, "rate_over_that_with_D_for_every_moving_H": 3.9}, "reverse at 400 °C": {"log10_per_second": {"HSE06": 9.0, "HISS": 8.0, "r²SCAN": 9.6, "r²SCAN+rVV10": 9.6, "RPBE": 10.5}, "spread_in_decades": 2.5, "rate_over_that_with_D_for_every_moving_H": 2.4}}, "electrons_in_HSE06": {"gap of bixbyite In₂O₃, eV": 2.6, "start": {"iao_charges": {"H231": 0.04, "H232": 0.03, "Al164": 1.33, "O171": -0.91}}, "top": {"iao_charges": {"H231": -0.25, "H232": 0.28, "Al164": 1.28, "O171": -0.81}, "localised orbitals over the valence edge of bixbyite In₂O₃": [{"eV": 0.33, "spin": "both", "filling": 1.0, "largest_shares": {"H231": 0.29, "O171": 0.13, "O221": 0.1, "O225": 0.07}}]}, "end": {"iao_charges": {"H231": -0.29, "H232": 0.4, "Al164": 1.31, "O171": -0.76}, "localised orbitals over the valence edge of bixbyite In₂O₃": [{"eV": 0.26, "spin": "both", "filling": 1.0, "largest_shares": {"H231": 0.3, "O165": 0.17, "O221": 0.07, "O184": 0.07}}]}}, "ends_in_HSE06": {"start": [{"atom": "H231", "bonds_angstrom": {"H232": 0.74}}, {"atom": "H232", "bonds_angstrom": {"H231": 0.74}}, {"atom": "Al164", "bonds_angstrom": {"O199": 1.825, "O203": 1.829, "O184": 1.883, "O225": 1.917, "O171": 2.085}}, {"atom": "O171", "bonds_angstrom": {"Al160": 1.797, "Al156": 1.825, "Al164": 2.085}, "bond_angles_degrees": [89.8, 112.8, 153.0]}], "end": [{"atom": "H231", "bonds_angstrom": {"Al128": 1.665}}, {"atom": "H232", "bonds_angstrom": {"O171": 0.978}}, {"atom": "Al164", "bonds_angstrom": {"O184": 1.765, "O199": 1.821, "O203": 1.842, "O225": 1.869}, "bond_angles_degrees": [95.9, 101.8, 103.2, 107.6, 114.2, 130.5]}, {"atom": "O171", "bonds_angstrom": {"H232": 0.978, "Al160": 1.812, "Al156": 1.912}, "bond_angles_degrees": [103.5, 104.3, 122.2]}]}, "near_atoms_in_HSE06_angstrom": {"start": {"H232": [-0.22, -0.56, 0.82], "H231": [0.5, -0.38, 0.72], "O171": [-0.41, 0.18, -1.35], "Al164": [-0.89, 1.82, -0.17], "O199": [0.89, 2.15, -0.45], "Al156": [1.16, 0.97, -1.82], "O225": [-1.95, 0.65, 0.92], "Al160": [-0.45, -1.58, -1.75], "O183": [-0.89, -2.42, -0.14], "O180": [2.48, -0.13, -0.83], "Al128": [1.11, -0.06, 3.02], "O221": [1.78, 0.91, 1.71], "O196": [1.39, -1.69, 2.26], "Al158": [0.59, -2.73, 1.02], "Al129": [2.07, 2.39, 0.82], "Al159": [-3.24, -0.03, -0.12], "O203": [-1.56, 2.74, -1.6], "Al133": [3.35, 0.07, 0.83], "O119": [1.12, -2.44, -2.05], "O213": [-0.64, -0.18, 3.45], "O184": [-0.96, 3.19, 1.12], "Al135": [-2.15, 0.49, 2.75], "O117": [1.66, -0.05, -3.21], "O205": [-1.76, 0.67, -3.65], "O224": [-3.63, 1.3, -1.15], "O228": [1.89, 0.94, 4.31], "Al150": [3.13, -2.17, 3.05], "O165": [3.94, 0.02, 2.73], "Al155": [3.52, 1.38, 3.75]}, "top, those over 0.1 Å from the start": {"H232": [0.0, 0.0, 0.0], "H231": [0.07, 0.34, 0.98], "O171": [-0.21, -0.03, -1.18], "Al164": [-0.87, 1.86, 0.04], "O225": [-2.12, 0.73, 0.93], "Al160": [-0.39, -1.73, -1.75], "O180": [2.53, -0.13, -0.94], "Al128": [0.97, 0.09, 2.75], "O221": [2.16, 0.98, 1.72], "O196": [1.3, -1.57, 2.17], "Al129": [2.18, 2.44, 0.73], "Al159": [-3.37, -0.01, -0.07], "O203": [-1.52, 2.63, -1.5], "Al133": [3.42, 0.08, 0.65], "O119": [1.17, -2.53, -2.09], "O184": [-0.95, 3.23, 1.23], "O205": [-1.68, 0.57, -3.52], "O228": [1.74, 0.99, 4.19], "Al150": [3.14, -2.01, 3.1], "O165": [3.93, -0.21, 3.02], "Al155": [3.42, 1.32, 3.7]}, "end, those over 0.1 Å from the start": {"H232": [0.02, -0.35, -0.26], "H231": [-0.05, 1.54, 2.02], "O171": [-0.2, -0.19, -1.2], "Al164": [-0.95, 1.99, 0.12], "O199": [0.82, 1.97, -0.32], "Al160": [-0.45, -1.86, -1.86], "O183": [-0.98, -2.54, -0.27], "O180": [2.49, -0.16, -0.96], "Al128": [0.82, 0.31, 2.71], "O221": [2.37, 0.97, 1.82], "O196": [0.79, -1.16, 1.63], "Al158": [0.46, -2.67, 0.92], "Al159": [-3.39, -0.02, -0.05], "O203": [-1.54, 2.59, -1.52], "Al133": [3.39, 0.04, 0.61], "O119": [1.14, -2.59, -2.18], "O213": [-0.71, -0.15, 3.59], "O184": [-1.09, 3.44, 1.11], "O117": [1.54, -0.14, -3.26], "O205": [-1.68, 0.5, -3.49], "O224": [-3.75, 1.29, -1.12], "O228": [1.74, 1.04, 4.21], "Al150": [3.33, -2.01, 3.26], "O165": [4.03, -0.28, 3.2], "Al155": [3.4, 1.3, 3.63]}}, "other_routes_in_r²SCAN": ["Its top lies 0.05 eV over the given one's, and in it O205–H232 also forms."], "run_times": ["r²SCAN relaxation in our DFT code (230 atoms): 73 s on 16 vCPUs (AMD EPYC).", "r²SCAN single point with a search for lower states in our DFT code, 4 runs (230 to 232 atoms): 100 to 236 s each on 16 vCPUs (AMD EPYC, Intel Xeon).", "sketches of the reaction's routes from a model of springs: 5 s on 2 vCPUs (AMD EPYC).", "searches for saddles and their ends with a learned potential, and not DFT (232 atoms): 151 s on one shared H100.", "r²SCAN single point in our DFT code, 3 runs (232 atoms): 50 to 68 s each on 16 vCPUs (AMD EPYC, Intel Xeon).", "r²SCAN relaxation of a reaction's end in our DFT code, 4 runs (232 atoms): 90 to 164 s each on 16 vCPUs (AMD EPYC, Intel Xeon).", "r²SCAN elastic band in our DFT code, 2 runs (232 atoms): 791 to 1,047 s each on 16 vCPUs (AMD EPYC).", "HSE06 relaxation in our DFT code (230 atoms): 186 s on 16 vCPUs (AMD EPYC).", "HSE06 single point with a search for lower states in our DFT code (230 atoms): 371 s on 32 vCPUs (AMD EPYC).", "HSE06 relaxation of a reaction's end in our DFT code, 2 runs (232 atoms): 13 to 17 s each on one H200.", "HSE06 elastic band in our DFT code (232 atoms): 86 s on one H200.", "HSE06 single point with a search for lower states in our DFT code, 3 runs (232 atoms): 29 to 40 s each on one H200.", "HISS single point with a search for lower states in our DFT code, 3 runs (232 atoms): 47 to 54 s each on one H200.", "HISS single point with a search for lower states in our DFT code (230 atoms): 462 s on 32 vCPUs (AMD EPYC).", "RPBE single point with a search for lower states in our DFT code, 4 runs (230 to 232 atoms): 65 to 107 s each on 16 vCPUs (AMD EPYC).", "r²SCAN+rVV10 single point with a search for lower states in our DFT code, 4 runs (230 to 232 atoms): 93 to 144 s each on 16 vCPUs (AMD EPYC, Intel Xeon).", "r²SCAN displacements of hydrogen in our DFT code, 3 runs (232 atoms): 225 to 913 s each on 16 vCPUs (AMD EPYC, Intel Xeon)."]}